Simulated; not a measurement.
{"formula": "Ni4PtZn5", "space_group": "P4/mmm", "property": "electric field gradients and quadrupole couplings", "method": {"name": "r²SCAN", "program": "our DFT code", "known_error": "These runs use's own PAW data, which differ from the ground state's."}, "notes": ["The gradients are for atoms at rest. Vzz is the tensor's principal value of largest size. A coupling is the size of eQVzz/h, for the isotope's tabulated quadrupole moment Q (Stone, IAEA, INDC(NDS)-0833, 2021). A site's number counts its element's sites in the structure's order.", "Spin–orbit coupling is left out, which can move the gradients at and beside Pt. In our tests it moved some heavy elements' by next to nothing, and Bi's in Bi₂Se₃ by over half.", "We haven't compared a gradient at Pt with measurement, so the known error doesn't cover it."], "caution": "Some of these results are doubtful; see the notes after them.", "structure": {"cell": {"a": 2.76, "c": 15.902}, "sites": [["Ni", "2g", 0, 0, 0.212], ["Ni", "2g", 0, 0, 0.404], ["Pt", "1a", 0, 0, 0], ["Zn", "1d", 0.5, 0.5, 0.5], ["Zn", "2h", 0.5, 0.5, 0.1137], ["Zn", "2h", 0.5, 0.5, 0.3076]], "relaxed_in": "r²SCAN", "starting_structure": "a calculated one from the Alexandria database"}, "values": {"sites": {"Ni1": {"Vzz_1e21_V_per_m2": 0.98, "asymmetry": 0.0, "isotope": "61Ni", "quadrupole_coupling_size_MHz": 3.84, "highest_NQR_line_MHz": 1.92}, "Ni2": {"Vzz_1e21_V_per_m2": 0.34, "asymmetry": 0.0, "isotope": "61Ni", "quadrupole_coupling_size_MHz": 1.33, "highest_NQR_line_MHz": 0.664}, "Pt": {"Vzz_1e21_V_per_m2": 21.0, "asymmetry": 0.0, "Vzz_axis": "along c"}, "Zn1": {"Vzz_1e21_V_per_m2": -0.77, "asymmetry": 0.0, "isotope": "67Zn", "quadrupole_coupling_size_MHz": 2.29, "highest_NQR_line_MHz": 0.686}, "Zn2": {"Vzz_1e21_V_per_m2": -2.16, "asymmetry": 0.0, "isotope": "67Zn", "quadrupole_coupling_size_MHz": 6.39, "highest_NQR_line_MHz": 1.92}, "Zn3": {"Vzz_1e21_V_per_m2": -0.83, "asymmetry": 0.0, "isotope": "67Zn", "quadrupole_coupling_size_MHz": 2.46, "highest_NQR_line_MHz": 0.739}}}, "ground_state": {"method": "r²SCAN", "program": "our DFT code", "energy_above_hull_meV_per_atom": 17, "magnetic_order": "none"}, "notes_on_the_results": {"notes": ["By Löwdin's projections in our DFT code, Pt's d orbitals hold 9.28 electrons, and dxy + dx²−y² − (dxz + dyz)/2 − dz² is −0.07, with z along the axis of Vzz. These counts move charge from anions to cations, so they compare only between sites with like neighbours, and to about 0.03 electron. A positive imbalance makes Vzz more positive, but uneven p orbitals, which aren't counted, often outweigh it.", "The gradient at Pt is what is left of large parts that cancel.", "The gradient at Ni1 and Ni2 is less sure than the known error says. In our repeats of gradients over 0.3 × 10²¹ V/m² that passed our other checks, our DFT code's and VASP's sizes differed by over a quarter at 17 of 48 sites of Ni, against 4% of the sites of most other elements.", "At Ni1, Ni2, Zn1, Zn2 and Zn3, a coarser mesh of k-points may change the gradient by up to a quarter, or by 0.04 × 10²¹ V/m² where it is small."]}, "run_times": {"this_property": ["Our DFT code, r²SCAN single point with electric field gradients (10 atoms, 3,528 k-points): 52 s on 4 vCPUs (Intel Xeon).", "Our DFT code, r²SCAN single point with electric field gradients on a coarser k-mesh as a check (10 atoms, 1,536 k-points): 26 s on 4 vCPUs (Intel Xeon).", "Our DFT code, r²SCAN single point (10 atoms, 784 k-points): 38 s on 4 vCPUs (AMD EPYC).", "Together these used 7.7 vCPU-minutes."]}}